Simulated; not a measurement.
{"formula": "LiNi2AtO6", "space_group": "R3", "property": "magnetic ordering temperature, exchange couplings and magnons", "method": {"name": "r²SCAN linear response, with a classical Monte Carlo", "program": "The DFT code and UppASD 6.0.2"}, "notes": ["The spins are turned slightly, with all the electrons free to relax, and the energy is mapped on E = −Σ J e·e over pairs of unit vectors, so a positive J favours parallel spins.", "The response leaves out the U with which the crystal was relaxed.", "The Curie–Weiss temperature is much rougher than an ordering temperature, and can have the wrong sign where couplings compete.", "A coupling's neighbours are the number of such pairs that an atom of its first site has, on average.", "With the same couplings, quantum spins S would have mean-field and Curie–Weiss temperatures (S + 1)/S times as large as these classical ones.", "An element's sites are numbered as they come in the structure.", "The values leave out spin–orbit coupling.", "The remaining notes are on the crystal's structure and ground state.", "Nearly all the compounds of At from which the hull is built are copies of like elements' compounds, so a missing competing phase is likelier than usual.", "Spin–orbit coupling, left out unless a result names it, is strong in At. In our r²SCAN tests it raised four astatides' formation energies by 0.2 eV per At atom, lowered KAtF₄'s by as much, and narrowed the astatides' gaps by up to 0.9 eV.", "In our tests on oxides of divalent Mn or Ni, the gap in r²SCAN with a U was mostly too narrow, by up to 1.8 eV.", "r²SCAN+U can choose the wrong magnetic order, or give one to a crystal that really has none."], "caution": "Some of these results are doubtful; see the notes after them.", "structure": {"cell": {"a": 5.193, "c": 14.14}, "sites": [["Li", "3a", 0, 0, 0], ["Ni", "3a", 0, 0, 0.213], ["Ni", "3a", 0, 0, 0.7213], ["At", "3a", 0, 0, 0.523], ["O", "9b", 0.0051, 0.3171, 0.1213], ["O", "9b", 0.0445, 0.6822, 0.2827]], "relaxed_in": "r²SCAN+U (U = 2.4 eV on Ni)", "starting_structure": "a guess, made by putting other elements into another crystal's structure, with its cell estimated from like compounds, by learned potentials and a fit to DFT's volumes"}, "values": {"curie_temperature_K": 165, "mean_field_temperature_K": 228, "curie_weiss_temperature_K": -246, "model_keeps_the_order": true, "magnon_bandwidth_meV": 69, "mean_spins_with_what_they_induce_μB": {"Ni1": 1.91, "Ni2": 1.91}, "chief_couplings": [{"pair": "Ni1–Ni2", "distance_Å": 3.74, "neighbours": 3, "spins": "opposed", "J_meV": -7.9}, {"pair": "Ni1–Ni2", "distance_Å": 3.89, "neighbours": 3, "spins": "opposed", "J_meV": -11.7}, {"pair": "Ni1–Ni2", "distance_Å": 6.4, "neighbours": 3, "spins": "opposed", "J_meV": -0.6}, {"pair": "Ni1–Ni1", "distance_Å": 5.19, "neighbours": 6, "spins": "parallel", "J_meV": -1.1}, {"pair": "Ni2–Ni2", "distance_Å": 5.19, "neighbours": 6, "spins": "parallel", "J_meV": 0.5}, {"pair": "Ni2–Ni2", "distance_Å": 5.59, "neighbours": 6, "spins": "parallel", "J_meV": -0.45}]}, "ground_state": {"method": "r²SCAN+U", "program": "dft", "energy_above_hull_meV_per_atom": 83, "magnetic_order": "ferrimagnetic"}, "notes_on_the_results": {"notes": ["In this calculation it is an insulator, with a gap of 0.47 eV. That is judged on a k-mesh, between whose points so narrow a gap may close.", "All of one atom's couplings add up to: Ni1 +54.8, Ni2 +62.6 meV. In such a sum each counts as positive where it favours this order. The model fades them out between 7 and 14 Å, and each sum is of the faded ones, though the chief couplings are given whole. In the model, parallel spins lie 61 meV per spin above this order, with the structure held.", "In the model this order is stable against every small turn, so no spiral, canting or other order lies lower.", "The magnons are from linear spin-wave theory without anisotropy, and long waves travel at 22 km/s.", "The response is on a k-mesh of 343 points, with a smearing of 0.05 eV.", "For Cr, Mn, Fe and Ni, r²SCAN's couplings are usually too strong (judging by Alaei et al., arXiv:2504.15764). Classical spins order too low, which partly hides that in the temperature.", "The remaining notes are on the crystal's structure and ground state.", "Its opposed Ni moments are equal, as in an antiferromagnet, and it counts as ferrimagnetic only because no symmetry relates their sites."]}, "run_times": {"this_property": ["r²SCAN single point (10 atoms, 162 k-points, spin-polarised, light settings): 35 s on 4 vCPUs (Intel Xeon).", "r²SCAN single point with exchange couplings (10 atoms, 7×7×7 k-mesh, spin-polarised): 2.6 min on 16 vCPUs (Intel Xeon).", "UppASD, classical Heisenberg Monte Carlo temperature scan with the model's ground state and spin waves (2 spins and 212 couplings per cell, supercells of some thousands of spins): 2.1 min on 2 vCPUs (AMD EPYC).", "Together these used 48 vCPU-minutes."]}}